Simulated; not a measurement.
{"formula": "BaGdCo2O5", "space_group": "P4/mmm", "property": "surface energy and work function", "of": {"face": "(1 0 0)", "terminations": ["Co2O3, with BaGdO2 at 1.95 Å beneath it as cut", "BaGdO2, with Co2O3 at 1.95 Å beneath it as cut"]}, "method": {"name": "r²SCAN on a slab", "program": "dft", "known_error": "In our r²SCAN tests on four faces of Fe and Ni, work functions were 0.25 to 1.0 eV too low, and Fe's mean surface energy matched measurement; other magnets' are untested."}, "notes": ["The slab was started in the crystal's magnetic order, and no other was tried at the face.", "The surface stress is rough: in our test on one face of a metal, it went from 0.8 to 1.9 N/m with the mesh and the thickness.", "The moments are sizes, for each element's outermost atoms, however deep those lie. Each is within a sphere whose radius is about 0.4 of its atom's shortest bond, so a change in that bond at the face changes the value by that alone.", "The cut breaks 13.7 Ba–O (2.76 to 3.02 Å), 6.8 Co–O (2.00 Å) and 6.8 Gd–O (2.42 Å) bonds per nm², for the two new faces together.", "The slab's two sides differ, so its energy and stress are their means, and any pair of numbers is in the order of the terminations.", "The slab's atoms weren't shaken in DFT, so any distortion that orders the orbitals at the face may have been missed. In our tests with a U on six faces whose ions have a choice of orbitals, shaking lowered two surface energies, by 12 and 23%.", "The slab is bare and stoichiometric. A learned potential (PET-OMat, with Tb for Gd) chose its cut and starting positions, from which r²SCAN relaxed it, with its middle held. A reconstruction may have been missed, and no other thickness was tried.", "The remaining notes are on the crystal's structure and ground state.", "A real form can lie above another if it is made at high pressure or temperature. DFT can also misrank two forms, as r²SCAN puts rutile above anatase, and hcp Co above bcc.", "Without a U, r²SCAN can turn an insulating oxide or halide with moments into a metal.", "r²SCAN can give a metal moments that are too large, or that the real one lacks, and can choose the wrong order.", "r²SCAN puts the magnetic metals Cr, Fe and Co too low in energy beside many of their compounds, so this crystal's energy above the hull may be too high."], "caution": "Some of these results are doubtful; see the notes after them.", "structure": {"cell": {"a": 3.903, "c": 7.489}, "sites": [["Ba", "1a", 0, 0, 0], ["Gd", "1b", 0, 0, 0.5], ["Co", "2h", 0.5, 0.5, 0.2529], ["O", "1c", 0.5, 0.5, 0], ["O", "4i", 0, 0.5, 0.3084]], "relaxed_in": "r²SCAN", "starting_structure": "a calculated one from the Materials Project", "slab": {"atoms": 54, "thickness_A": 11.7, "surface_cell": {"a": 7.49, "b": 7.81, "gamma": 90.0}}}, "values": {"mean_surface_energy_J_per_m2": 1.15, "work_function_eV": [5.11, 2.27], "mean_tensile_surface_stress_averaged_over_directions_N_per_m": 2.2, "outer_atoms_move_out_from_slab_middle_A": [{"Co": -0.06, "O": -0.05}, {"Ba": -0.11, "Gd": -0.17, "O": 0.09}], "moment_within_spheres_of_topmost_atoms_μB": [{"Co": 2.44, "Gd": 6.88}, {"Co": 2.25, "Gd": 6.84}], "their_moment_within_spheres_in_the_crystal_μB": [{"Co": 2.34, "Gd": 6.89}, {"Co": 2.34, "Gd": 6.89}]}, "ground_state": {"method": "r²SCAN", "program": "dft", "energy_above_hull_meV_per_atom": 23, "magnetic_order": "antiferromagnetic"}, "notes_on_the_results": {"notes": ["In r²SCAN+U (U = 2.3 eV on Co) the crystal is a metal. Here it's relaxed and cut without the U, which our slabs keep only for closed shells, or for magnets with a clear gap. The slab's d or f electrons may still have settled in other orbitals than the crystal's, which isn't checked directly.", "The remaining notes are on the crystal's structure and ground state.", "Another structure of this formula, one from the Materials Project in space group I4/mmm, lies 6 meV per atom below the crystal."]}, "run_times": {"this_property": ["The learned potential PET-OMat, first guess at the structure, which DFT may not use (18 atoms): 13 s on 4 vCPUs (AMD EPYC).", "The learned potential PET-OMat, screening and relaxations of candidate slabs, 4 runs: from 47 s (at most 96 atoms, 1 face) to 6.7 min (at most 136 atoms, 4 faces) on 16 vCPUs, summing to 13 min.", "r²SCAN relaxation in a fixed cell, 3 runs (spin-polarised, cell with vacuum): from 51 s (36 atoms, 49 k-points, 5 steps) to 12 min (54 atoms, 20 k-points, 13 steps) on 16 vCPUs (AMD EPYC), summing to 18 min.", "r²SCAN single point, 6 runs (spin-polarised): from 34 s (18 atoms, 900 k-points) to 6.3 min (54 atoms, 42 k-points, cell with vacuum) on 16 vCPUs (AMD EPYC), summing to 18 min.", "r²SCAN single point with band energies (54 atoms, 42 k-points, bands at 17 k-points, spin-polarised, cell with vacuum): 8.4 min on 16 vCPUs (AMD EPYC).", "Together these used 15 vCPU-hours.", "These runs were for 3 cuts of its faces together."]}}